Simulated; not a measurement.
{"formula": "Zr3Cu4Si4", "space_group": "Immm", "property": "phonon spectrum", "method": {"name": "harmonic phonons by finite displacements in r²SCAN", "program": "The DFT code for the forces and phonopy 4.13 for the interpolation, with our own scripts for the force constants and sums", "known_error": "In our tests on crystals that r²SCAN makes metals without moments, the entropy at 298 K was typically 2% from the measured one and at worst 13% too low (13 crystals), the highest optical frequency at Γ, without any longitudinal shift, typically 4% and at worst 14% (14), and the zone's boundary wasn't tested."}, "notes": ["The force constants are from frozen waves at 12 distinct wavevectors, on a superlattice that is at least 12 Å across. The softest waves were calculated again with more k-points.", "The electrons are smeared by 0.15 eV, which weakens any anomaly that comes from the Fermi surface.", "The sums over the modes are given whether or not the crystal survives to each temperature, and leave out anharmonicity, thermal expansion and the electrons' part.", "The k-points can move a metal's low modes far: in our tests a denser mesh raised one by half in one metal, and made a large imaginary one real in another.", "An instability that the Fermi surface causes between the calculated wavevectors could be missed, as could a weak one to a uniform strain.", "The Debye temperature is that of a Debye spectrum with the same mean frequency, and can lie far from the usual one, which rests on the sound waves.", "The dispersion's lines are in the reciprocal axes of the conventional cell, and run from Γ up to the wave that doubles the primitive cell.", "Wavevectors q are in the reciprocal axes of the conventional cell."], "values": {"has_imaginary_modes": false, "highest_frequency_cm-1": 402, "optical_frequencies_at_gamma_cm-1": [58, 104, 115, 129, 144, 145, 153, 154, 160, 164, 169, 182, 190, 192, 194, 194, 238, 242, 273, 287, 298, 308, 308, 318, 330, 376, 378, 384, 389, 394], "frequencies_at_zone_boundary_cm-1": {"q = (1/2, 0, 1/2)": [20, 66, 115, 124, 131, 132, 141, 144, 154, 160, 162, 165, 166, 173, 175, 178, 182, 184, 190, 222, 232, 273, 290, 295, 302, 314, 334, 342, 376, 376, 393, 398, 402], "q = (0, 0, 1)": [65, 76, 78, 85, 119, 130, 133, 136, 144, 149, 153, 154, 160, 163, 163, 184, 189, 191, 206, 225, 251, 270, 281, 296, 306, 310, 320, 324, 375, 378, 379, 391, 395], "q = (0, 1/2, 1/2)": [85, 88, 105, 106, 119, 124, 128, 131, 136, 138, 142, 143, 145, 157, 175, 178, 183, 192, 203, 227, 235, 285, 285, 295, 314, 316, 319, 319, 374, 376, 380, 382, 383], "q = (1/2, 1/2, 0)": [89, 92, 96, 99, 113, 120, 129, 141, 143, 148, 151, 154, 163, 177, 180, 182, 191, 199, 208, 214, 218, 293, 295, 297, 306, 308, 333, 334, 371, 373, 374, 400, 400]}, "dispersion_cm-1": {"(ζ, 0, 0)": {"ζ = 0": [0, 0, 0, 58, 104, 115, 129, 145, 145, 153, 154, 160, 164, 169, 182, 190, 192, 194, 194, 238, 242, 273, 287, 297, 308, 308, 318, 330, 376, 378, 384, 389, 394], "ζ = 1/2": [45, 58, 113, 127, 129, 136, 141, 144, 150, 159, 163, 164, 168, 171, 177, 179, 183, 184, 188, 222, 232, 274, 293, 293, 305, 310, 335, 342, 376, 377, 391, 400, 400], "ζ = 1": [65, 76, 78, 85, 119, 130, 133, 136, 144, 149, 153, 154, 160, 163, 163, 184, 189, 191, 206, 225, 251, 270, 281, 296, 306, 310, 320, 324, 375, 378, 379, 391, 395]}, "(0, ζ, 0)": {"ζ = 0": [0, 0, 0, 58, 104, 115, 129, 145, 145, 153, 154, 160, 164, 169, 182, 190, 192, 194, 194, 238, 242, 273, 287, 297, 308, 308, 318, 330, 376, 378, 384, 389, 394], "ζ = 1/2": [74, 91, 100, 109, 112, 127, 127, 135, 136, 136, 142, 144, 145, 161, 175, 178, 182, 190, 203, 225, 235, 285, 285, 295, 313, 316, 317, 319, 374, 377, 380, 382, 383], "ζ = 1": [65, 76, 78, 85, 119, 130, 133, 136, 144, 149, 153, 154, 160, 163, 163, 184, 189, 191, 206, 225, 251, 270, 281, 296, 306, 310, 320, 324, 375, 378, 379, 391, 395]}, "(0, 0, ζ)": {"ζ = 0": [0, 0, 0, 58, 104, 115, 129, 145, 145, 153, 154, 160, 164, 169, 182, 190, 192, 194, 194, 238, 242, 273, 287, 297, 308, 308, 318, 330, 376, 378, 384, 389, 394], "ζ = 1/2": [40, 45, 75, 84, 100, 114, 133, 138, 143, 153, 154, 156, 161, 167, 177, 188, 190, 192, 201, 229, 248, 271, 284, 296, 307, 309, 319, 327, 376, 378, 381, 390, 395], "ζ = 1": [65, 76, 78, 85, 119, 130, 133, 136, 144, 149, 153, 154, 160, 163, 163, 184, 189, 191, 206, 225, 251, 270, 281, 296, 306, 310, 320, 324, 375, 378, 379, 391, 395]}}, "density_of_states": {"bin_width_cm-1": 25, "percent_of_modes": [0, 1, 3, 5, 8, 15, 12, 13, 4, 3, 0, 8, 9, 4, 2, 12, 0]}, "mean_frequency_cm-1": 219, "mean_frequency_by_element_cm-1": {"Zr": 163, "Cu": 167, "Si": 314}, "debye_temperature_of_the_mean_frequency_K": 421, "widest_gap_cm-1": 29, "branch_groups": [{"branches": 21, "range_cm-1": [0, 251], "kinetic_energy_percent": {"Cu": 52, "Zr": 41}}, {"branches": 7, "range_cm-1": [270, 342], "kinetic_energy_percent": {"Si": 85}}, {"branches": 5, "range_cm-1": [371, 402], "kinetic_energy_percent": {"Si": 90}}], "zero_point_energy_meV_per_atom": 40.8, "vibrational_free_energy_meV_per_atom": {"50 K": 41, "100 K": 38, "200 K": 24, "298 K": 0, "600 K": -115, "1000 K": -327}, "vibrational_entropy_J_per_K_mol_atoms": {"50 K": 1.9, "100 K": 7.8, "200 K": 19.2, "298 K": 27.7, "600 K": 44.2, "1000 K": 56.7}, "isochoric_heat_capacity_J_per_K_mol_atoms": {"50 K": 4.7, "100 K": 12.6, "200 K": 20.0, "298 K": 22.4, "600 K": 24.3, "1000 K": 24.7}, "isochoric_specific_heat_at_298_K_J_per_g_K": 0.385, "mean_on_site_force_constant_N_per_m": {"Zr": 158, "Cu": 122, "Si": 174}, "rms_displacement_along_one_axis_at_298_K_Å": {"Zr": 0.069, "Cu": 0.085, "Si": 0.074}, "rms_displacement_along_one_axis_at_0_K_Å": {"Zr": 0.036, "Cu": 0.044, "Si": 0.047}, "rms_displacement_by_axis_at_298_K_Å": {"Zr": {"a": 0.062, "b": 0.08, "c": 0.061}, "Cu": {"a": 0.09, "b": 0.073, "c": 0.092}, "Si": {"a": 0.067, "b": 0.084, "c": 0.07}}}, "structure": {"cell": {"a": 3.929, "b": 6.366, "c": 13.064}, "sites": [["Zr", "2a", 0, 0, 0], ["Zr", "4j", 0.5, 0, 0.3747], ["Cu", "8l", 0, 0.3082, 0.3305], ["Si", "4h", 0, 0.1907, 0.5], ["Si", "4i", 0, 0, 0.2155]], "relaxed_in": "r²SCAN", "starting_structure": "a calculated one from the Materials Project"}, "ground_state": {"method": "r²SCAN", "program": "dft", "energy_above_hull_meV_per_atom": 0, "magnetic_order": "none"}, "notes_on_the_results": {"notes": ["The zone's boundary is listed only where a wave doubles the cell. The softest mode there has 60% of its kinetic energy on Cu, 21% on Zr and 19% on Si."]}, "run_times": {"this_property": ["r²SCAN single point, 121 runs: from 12 s (11 atoms, 640 k-points) to 7.1 min (44 atoms, 160 k-points) on 16 vCPUs, summing to 4.0 h.", "phonopy, phonon spectrum and thermal properties from given force constants (11 atoms): 3 s on 4 vCPUs (AMD EPYC).", "phonopy, phonon density of states from given force constants (11 atoms): 2 s on 4 vCPUs (AMD EPYC).", "phonopy, phonon dispersion from given force constants (11 atoms): 1 s on 4 vCPUs (AMD EPYC).", "Together these used 64 vCPU-hours."]}}